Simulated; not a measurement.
{"formula": "TlAlSiO4", "space_group": "Pnma", "property": "lattice thermal conductivity", "of": {"temperature_K": 300}, "method": {"name": "the phonons' Boltzmann equation with three-phonon, four-phonon and isotope scattering, and wave-like tunnelling between branches, on forces from r²SCAN", "program": "The DFT code, phono3py 4.13 and FourPhonon 1.3, with our own scripts for the force constants", "known_error": "In our tests near 300 K, some in PBEsol, crystals that were too anharmonic for this method or had imaginary modes came out at 0.3 to 4 times the measured value."}, "notes": ["An element's sites are numbered in the order in which the structure lists them.", "Wavevectors q are in the reciprocal axes of the conventional cell.", "The vibrations are calculated without spin–orbit coupling, which can shift them with such heavy atoms.", "The remaining notes are on the crystal's structure and ground state.", "The gap in r²SCAN is typically 20 to 30% too narrow, by our tests.", "With spin–orbit coupling a gap in r²SCAN is usually too narrow, so it needn't be nearer the real one than the gap without."], "caution": "Some of these results are doubtful; see the notes after them.", "structure": {"cell": {"a": 8.198, "b": 5.408, "c": 9.51}, "sites": [["Tl", "4c", 0.009, 0.25, 0.1834], ["Al", "4c", 0.3079, 0.25, 0.9124], ["Si", "4c", 0.2087, 0.25, 0.5731], ["O", "4c", 0.0148, 0.25, 0.562], ["O", "4c", 0.269, 0.25, 0.734], ["O", "8d", 0.2146, 0.5075, 0.9932]], "relaxed_in": "r²SCAN", "starting_structure": "a measured one from the Crystallography Open Database"}, "values": {"conductivity_W_per_m_K": null}, "ground_state": {"method": "r²SCAN", "program": "dft", "energy_above_hull_meV_per_atom": 0, "magnetic_order": "none"}, "notes_on_the_results": {"notes": ["The conductivity isn't settled, since the calculation gives its phonons a mean width of 21.8% of their frequencies, counting none as over 100%, which is too wide for the method, whose limit is 8%. That width may be the method's error, since the crystal has stiff bonds, with phonons up to 1190 cm⁻¹, and where such bonds swing, as in a molecular ion, this method can overstate four-phonon scattering. Without four-phonon scattering, whose calculated rates are unsure once they are so high, the mean width would be 7.7%. The fitted force constants give no imaginary phonon.", "The solution itself came to 1.40 W/(m K), as a mean over directions. That and the figures below may be far off, and count as no values. In our tests, crystals that were too anharmonic mostly came out at 0.4 to 0.9 times their measured conductivities, but CuI at 4 times. The force constants were fitted to the forces in 50 randomly displaced supercells, with Born charges found by perturbation theory with r²SCAN.", "By direction, the solution came to 0.78 W/(m K) along a, 1.72 along b and 1.69 along c.", "The heat capacity is 1.90 MJ/(m³ K). In displacements as large as classical thermal motion's, the cubic forces are 13% of the harmonic ones. The strongest bonds set that figure, which says little of a loosely held atom. Over all the modes, most of which carry little heat, the phonons' widths are on average 21.8% of their frequencies, and would be 7.7% without four-phonon scattering. Four-phonon collisions make 39% of the scattering of those that carry the heat.", "Half of the heat is carried by phonons below 217 cm⁻¹, and nine tenths below 579, in a spectrum that reaches 1190 and whose widest gap runs from 769 to 906. Half is carried by free paths of over 0.91 nm, in modes that hold 11% of the heat capacity. Half is carried by phonons that are faster than 3.3 km/s, and half by those that live longer than 0.29 ps. These medians follow whichever modes still carry the heat, so more scattering can raise them. Those figures are of the mean over directions. In the worst one, half of the heat is carried by modes that hold 2.5% of the heat capacity, and the carriers' velocities have a median component that way of 1.8 km/s, and their lifetimes a median of 0.42 ps. In the best, those are 5.9%, 3.0 km/s and 0.30 ps.", "By frequency, in steps of 100 cm⁻¹ from zero, the shares of the heat are 17, 29, 22, 7, 7, 11 and 4%, with 3% above 700. By branch, counted from the lowest at each wavevector, the first 6 carry 1, 1, 1, 1, 1 and 0%, and the other 78 together 94%.", "These are the 8 modes with the largest shares of the heat on this mesh of 225 wavevectors, each with its number of equivalent wavevectors, its frequency, speed and lifetime, and their joint share: branch 26 at q = (1/5, 1/9, 2/5), ×8, 175 cm⁻¹, 7.3 km/s, 0.27 ps, 0.8%; branch 5 at q = (0, 1/9, 0), ×2, 34 cm⁻¹, 3.0 km/s, 2.4 ps, 0.5%; branch 23 at q = (2/5, 1/9, 1/5), ×8, 134 cm⁻¹, 5.6 km/s, 0.25 ps, 0.4%; branch 22 at q = (1/5, 2/9, 2/5), ×8, 140 cm⁻¹, 5.4 km/s, 0.26 ps, 0.4%; branch 25 at q = (1/5, 2/9, 1/5), ×8, 180 cm⁻¹, 5.3 km/s, 0.27 ps, 0.4%; branch 19 at q = (1/5, 1/3, 1/5), ×8, 141 cm⁻¹, 6.1 km/s, 0.20 ps, 0.4%; branch 18 at q = (1/5, 4/9, 1/5), ×8, 115 cm⁻¹, 8.1 km/s, 0.11 ps, 0.4%; branch 34 at q = (2/5, 4/9, 1/5), ×8, 283 cm⁻¹, 4.3 km/s, 0.44 ps, 0.4%. The modes nearest Γ also stand for the longer waves that the mesh misses, so their shares, and those of the lowest frequencies, depend on the mesh. The four-phonon rates are sampled at random, so the lifetime and share of a mode that is scattered mostly that way can be far off.", "It would be 50% higher without four-phonon scattering, the same with one isotope of each element, and the same by relaxation times, which treat every collision as resisting the flow. Tunnelling between modes gives 51% of it, or 0.71 W/(m K), which is left out of the shares of the heat above. In grains of 100 nm, whose walls scatter every phonon, it is 1.39 W/(m K), or 99% as much. That includes 0.71 W/(m K) of tunnelling, which was calculated again with the walls' scattering added to the modes' widths. Of the heat in those grains, tunnelling aside, half is carried below 217 cm⁻¹ and nine tenths below 579, and the lowest three branches carry 4%. With tunnelling, the conductivity within such a grain is 0.77 W/(m K) along a, 1.71 along b and 1.69 along c. Tunnelling isn't calculated again for the mean values without four-phonon scattering and with one isotope of each element, but is held at 0.71 W/(m K).", "By the fitted force constants, the lowest optical mode at Γ is 22 cm⁻¹, with 67% of its kinetic energy on Tl and 22% on O (12% on O2); and the lowest mode of the waves that double the cell, at q = (0, 1/2, 1/2), is 18 cm⁻¹, with 44% of its kinetic energy on Tl and 43% on O (27% on O2 and 15% on O3). Under 40 cm⁻¹ the fit can be off by tens of cm⁻¹, and can hide a weak instability. A mode can be low because its atoms are heavy, so these shares needn't show which atom is held most loosely.", "At 300 K its phonons are strongly damped. Heat then also shifts their frequencies, which is left out, and can change the value by a third or more. The widths and the four-phonon share may be too high, and the conductivity too low, since the crystal has stiff bonds, with phonons up to 1190 cm⁻¹, and where such bonds swing, as in a molecular ion, this method can overstate four-phonon scattering.", "In its harmonic spectrum, by frozen waves, a mode at Γ or on the zone's boundary is too soft, beside the calculation's noise, to be sure of its frequency or that it's real.", "The remaining notes are on the crystal's structure and ground state.", "The crystal's relaxation began in space group P2_1/c with 28 atoms in the primitive cell, and ended within 0.03 Å of the higher symmetry of space group Pnma.", "Learned potentials relaxed some other structures of this formula and put them higher, and DFT didn't calculate them, so one may still be lower."]}, "run_times": {"this_property": ["Drawing of randomly displaced supercells: 3 s on 4 vCPUs (Intel Xeon).", "r²SCAN single point, 54 runs: from 9 s (84 atoms, 3 k-points) to 35 s (140 atoms, 6 k-points) on 16 vCPUs, summing to 15 min.", "r²SCAN DFPT permittivity and Born charges with their ground state (28 atoms, 24 k-points, further k-points of its own for the field's response): 28 s on 16 vCPUs (AMD EPYC).", "phono3py and FourPhonon, phonon Boltzmann transport with three-phonon scattering and randomly sampled four-phonon processes, after a fit of force constants to given forces (28 atoms, 225 three-phonon q-points): 5.5 min on 16 vCPUs (Intel Xeon).", "Together these used 5.7 vCPU-hours."]}}